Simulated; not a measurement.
{"formula": "Rb2EuMgBi2", "space_group": "P-4m2", "property": "refractive index and optical absorption", "method": {"name": "r²SCAN+rVV10 by independent particles, moved to HSE06's gap, without excitons, local fields, phonons or spin–orbit coupling", "program": "dft", "known_error": "In our test on PbTe, whose gap spin–orbit coupling nearly closes, this method falsely made it a solar cell of 28% efficiency."}, "notes": ["Spin–orbit coupling, which is left out, may change the gap and this spectrum.", "The onsets share the error of HSE06's gap. In our tests on three rock-salt chalcogenides of divalent europium, HSE06's gap was 1 to 1.5 eV narrower than the measured one, and we have no test on its other compounds.", "The remaining notes are on the crystal's structure and ground state.", "r²SCAN can make the volume of a compound of divalent Eu 5% too small.", "r²SCAN puts europium's filled 4f states too high, so the real gap may be much wider than r²SCAN's.", "With spin–orbit coupling a gap in r²SCAN+rVV10 is usually too narrow, so it needn't be nearer the real one than the gap without.", "r²SCAN+rVV10 can choose the wrong magnetic order, or give one to a crystal that really has none."], "caution": "Some of these results are doubtful; see the notes after them.", "structure": {"cell": {"a": 5.234, "c": 8.719}, "sites": [["Rb", "2g", 0, 0.5, 0.3576], ["Eu", "1a", 0, 0, 0], ["Mg", "1b", 0.5, 0.5, 0], ["Bi", "2g", 0, 0.5, 0.7936]], "relaxed_in": "r²SCAN+rVV10", "starting_structure": "a calculated one from the Open Quantum Materials Database"}, "values": {"refractive_index_at_long_wavelengths": 2.73, "electronic_permittivity": 7.47, "refractive_index_at_589_nm": 2.85, "refractive_index_at_589_nm_by_polarisation": {"across c": 2.89, "along c": 2.77}, "birefringence_at_long_wavelengths": 0.096, "birefringence_at_589_nm": 0.122, "abbe_number": null, "onset_of_direct_absorption_at_1_per_μm_eV": 1.31, "onset_above_band_gap_eV": 0.31, "onset_of_direct_absorption_at_10_per_μm_eV": 1.37, "direct_absorption_at_589_nm_per_μm": 8.6, "efficiency_of_an_ideal_solar_cell_0.5_μm_thick_by_direct_absorption_percent": 26.0}, "ground_state": {"method": "r²SCAN+rVV10", "program": "dft", "energy_above_hull_meV_per_atom": 6, "magnetic_order": "antiferromagnetic"}, "notes_on_the_results": {"notes": ["Spin–orbit coupling takes much of r²SCAN+rVV10's gap, so this spectrum, which lacks it, may be far from the real one.", "Every transition is moved up by 0.91 eV, which makes the least direct gap 1.10 eV, as in HSE06. The band gap in HSE06 is 1.00 eV, and without phonons nothing is absorbed between the two.", "The transition across r²SCAN+rVV10's least direct gap is weak: its Kane energy 2|p|²/m is 0.02 eV, as a mean over polarisations (0.02 across c and 0.01 along c). That is summed over the 3 transitions within about 0.03 eV of the lowest. The first transition at that point whose mean Kane energy is 1 eV or more lies 2.23 eV higher.", "Some polarisation reaches 1 per μm at 1.16 eV, and at 1.32 eV all of them do, a spread of 0.16 eV. By axis, it is first reached at 1.16 eV across c and 1.32 eV along c.", "Up to 8 eV, the mean ε₂, smoothed by 0.1 eV, has peaks of 2.9 at 1.4 eV, 2.3 at 2.0 eV and 12 at 4.1 eV.", "Light of 589 nm lies above the direct gap, so the index there is the real part of a complex one, which we haven't tested and which can change fast with the wavelength. The mean index rises by 0.2069 from 656 to 486 nm, for an Abbe number of 9.0, which doesn't count, since the crystal absorbs at or near those wavelengths.", "Sunlight (AM1.5G) offers 48.3 mA/cm² above the band gap of 1.00 eV, of which a film 500 nm thick on a mirror, with no reflection at its front, absorbs 40.1 by direct transitions. With only the radiative loss of a perfect absorber with that gap, a film's efficiency would be 26.0%. That is as uncertain as the absorption near the edge.", "The shift exceeds the gap that it corrects, so the strength of the absorption near the edge is uncertain. Where that absorption is strong, the index is uncertain too, even at long wavelengths. In a magnet one shift for all transitions is crude, and those within an ion's own shell, which colour many such crystals, are missing. With Bi, spin–orbit coupling could lower the edge by anything from almost nothing to about 1.2 eV, and no value from this spectrum is corrected for that. If p, d or f levels of Bi form a band edge, spin–orbit coupling mixes them, which can brighten a weak or forbidden transition, though not one that parity forbids, and can shrink the spread between polarisations. r²SCAN+rVV10 misplaces the f levels of Eu, so the transitions from or to them are unreliable."]}, "run_times": {"this_property": ["HSE06 single point with band energies (12 atoms, 16 k-points, bands at 2 k-points, spin-polarised): 78 s on 16 vCPUs (Intel Xeon).", "PBEsol+U single point (12 atoms, 9 k-points, spin-polarised): 17 s on 4 vCPUs (Intel Xeon).", "HSE06 single point (12 atoms, 16 k-points, spin-polarised): 52 s on 16 vCPUs (Intel Xeon).", "r²SCAN+rVV10 single point with independent-particle optics (12 atoms, 200 k-points, 100-point k-mesh for the optics, 179 bands, k·p interpolation between the k-points, spin-polarised): 52 s on 16 vCPUs (AMD EPYC).", "r²SCAN+rVV10 single point with independent-particle optics (12 atoms, 200 k-points, 1 k-point for the optics, 41 empty bands, spin-polarised): 58 s on 16 vCPUs (AMD EPYC).", "Together these used 65 vCPU-minutes."]}}